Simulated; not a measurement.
{"formula": "Tl5LaCl8", "space_group": "I-4", "property": "relaxed structure and formation energy", "method": {"name": "r²SCAN+rVV10", "program": "our DFT code"}, "notes": ["A learned potential took the relaxation's first steps, and DFT finished it. No distortion of lower symmetry was looked for, except any that an order of spins or orbitals brings, so the crystal may be unstable against one.", "The values with spin–orbit coupling rest on a further run, with no atom moved. All the others leave it out. In our tests on six compounds, our DFT code and VASP differed by 0.01 eV per atom on average in the coupling's effect on the formation energy.", "The hull is built from a list of measured and predicted phases of these elements, in the same method. Most of those were relaxed by a learned potential and then loosely by DFT, which in a few left the potential's cell as it was.", "Without spin–orbit coupling, which lowers free atoms of Tl, Pb, Bi and Po, the cohesive energy is too high.", "A label such as Tl1 counts that element's sites, in the structure's order.", "Our list of phases has no other structure of this formula, so none was compared.", "Without spin–orbit coupling, the gap in r²SCAN+rVV10 of a halide of Tl or Pb is typically about 10% too narrow.", "With spin–orbit coupling a gap in r²SCAN+rVV10 is usually too narrow, so it needn't be nearer the real one than the gap without."], "structure": {"cell": {"a": 9.177, "c": 9.438}, "sites": [["Tl", "2a", 0, 0, 0], ["Tl", "8g", 0.1131, 0.258, 0.6406], ["La", "2c", 0, 0.5, 0.25], ["Cl", "8g", 0.0686, 0.3313, 0.9911], ["Cl", "8g", 0.0743, 0.2019, 0.3216]], "relaxed_in": "r²SCAN+rVV10", "before_relaxation": {"source": "a calculated one from the Alexandria database", "space_group": "I-4", "cell": {"a": 9.418, "c": 9.684}, "sites": [["Tl", "2a", 0, 0, 0], ["Tl", "8g", 0.1191, 0.2582, 0.6326], ["La", "2c", 0, 0.5, 0.25], ["Cl", "8g", 0.0637, 0.3317, 0.9925], ["Cl", "8g", 0.0729, 0.2105, 0.3207]]}}, "values": {"formation_energy_eV_per_atom": -1.691, "energy_above_hull_meV_per_atom": 9, "cohesive_energy_eV_per_atom": 3.58, "band_gap_eV": 3.71, "gap_is_direct": false, "least_direct_gap_eV": 3.77, "density_g_per_cm3": 6.04, "volume_Å3_per_atom": 28.38, "magnetic_order": "none", "formation_energy_with_spin_orbit_eV_per_atom": -1.626, "band_gap_with_spin_orbit_eV": 3.43, "least_direct_gap_with_spin_orbit_eV": 3.51, "dimensions_of_bonding": 3, "is_polar": false, "nearest_neighbours_Å": {"La–Cl": 2.9, "Tl–Cl": 3.08}, "neighbours": {"Tl1": "8 Cl (4 at 3.11 and 4 at 3.62 Å)", "Tl2": "8 Cl at 3.08 to 3.40 Å", "La": "8 Cl (4 at 2.90 and 4 at 2.96 Å) [distorted LaCl₈ triangular dodecahedron]", "Cl1": "1 La at 2.96 Å and 5 Tl at 3.11 to 3.40 Å", "Cl2": "1 La at 2.90 Å and 5 Tl at 3.08 to 3.62 Å"}, "lowest_mixture_of_other_formulas": [{"formula": "Tl2LaCl5", "space_group": "Pnma", "share_of_atoms": 0.571, "formation_energy_eV_per_atom": -2.063, "structure_is_from": "Alexandria"}, {"formula": "TlCl", "space_group": "Pm-3m", "share_of_atoms": 0.429, "formation_energy_eV_per_atom": -1.214, "structure_is_from": "the Materials Project"}], "energy_above_that_mixture_meV_per_atom": 9}, "notes_on_the_results": {"notes": ["Through its 8 Cl, Tl1 shares faces with 8 Tl, edges with 4 La, and corners with 8 Tl. Through its 8 Cl, Tl2 shares faces with 6 Tl and 2 La, edges with 4 Tl, and corners with 6 Tl and 2 La. Through its 8 Cl, La shares faces with 8 Tl, edges with 4 Tl, and corners with 8 Tl.", "The formation energy is relative to hcp Tl, double hcp La and Cl₂ molecules.", "The relaxed crystal is itself among the listed phases, one from Alexandria.", "No moments survive from a start with parallel spins.", "The band gap is indirect, from the zone-boundary point k = (0.5, 0.5, 0.5) to the zone-boundary point k = (0.5, 0.5, 0). The least direct gap lies at the zone-boundary point k = (0.5, 0.5, 0). Here k is in the reciprocal axes of the conventional cell."], "on_the_method": {"known_error": "On compounds with a large volume per atom in our tests, it missed measured formation enthalpies by 0.06 eV per atom and volumes by 1.7% on average. Its competing phases and elements may have used any of our builds. Put on one zero, their energies agreed within 0.13 meV per atom in nine of ten, but about one magnetic run in fifty ended in another state."}}, "run_times": {"relaxation_and_ground_state": ["The learned potential PET-MAD, first guess at the structure, which DFT may not use (14 atoms): 13 s on 4 vCPUs (Intel Xeon).", "Our DFT code, r²SCAN+rVV10 single point, 2 runs (14 atoms, 3×3×3 k-mesh): 12 s and 23 s (spin-polarised) on 4 vCPUs (Intel Xeon).", "Our DFT code, r²SCAN+rVV10 relaxation, 2 runs (14 atoms): 11 s (96 k-points, 2 steps) and 12 s (3×3×3 k-mesh, 7 steps) on 16 vCPUs (Intel Xeon).", "Our DFT code, r²SCAN+rVV10 single point with band energies, 2 runs (14 atoms, 3×3×3 k-mesh): 7 s (bands at 58 k-points) and 17 s (bands at 45 k-points) on 16 vCPUs.", "Our DFT code, r²SCAN+rVV10+SOC single point with band energies, 2 runs (14 atoms, 3×3×3 k-mesh): 8 s (bands at 10 k-points) and 8 s (with a search for the band edges over many further k-points) on 16 vCPUs (AMD EPYC).", "Together these used 20 vCPU-minutes."]}}